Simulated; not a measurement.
{"title": "First ligand exchange, on hydroxylated α-Al₂O₃(0001), with 15.3 bridging OH per nm²: TiF₄ binds at O–H and loses F as HF", "sort": "first ligand exchange", "process": "Steps of this sort occur in a precursor's half-cycle of atomic layer deposition. These molecules and this surface are one of many combinations that were calculated for comparison, and need not be a working process.", "equation": "O–H* + TiF₄ → O–TiF₃* + HF", "notation": "A star marks what is bound to the surface.", "surface": "hydroxylated α-Al₂O₃(0001), with 15.3 bridging OH per nm²", "molecules": ["TiF₄, titanium tetrafluoride", "HF, hydrogen fluoride"], "series": [{"series": "on several surfaces: TiF₄ binds at X–H and loses F as HF", "what_changes": "the surface", "here": "hydroxylated α-Al₂O₃(0001), with 15.3 bridging OH per nm²"}, {"series": "on hydroxylated α-Al₂O₃(0001), with 15.3 bridging OH per nm²: MF₄ binds at O–H and loses F as HF", "what_changes": "the central atom M", "here": "Ti"}, {"series": "on hydroxylated α-Al₂O₃(0001), with 15.3 bridging OH per nm²: TiL₄ binds at O–H and loses L as HL", "what_changes": "the ligand L", "here": "F"}], "method": {"slab": "The slab was cut from the bulk crystal, with 4 Al–O₃–Al layers, of which the lowest is held. Each outer Al was replaced by three H. Its back is bare and relaxed. The cell has r²SCAN+rVV10's own lattice constants. For this record DFT relaxed all but the 35 held atoms of the slab's 154 (Al₄₉H₂₁O₈₄), in a periodic cell of 12.58 by 12.58 Å at 120° (1.37 nm²) that is 22.5 Å high. Any DFT that went into making the slab beforehand, as for its lattice constants, was done in our DFT code, another plane-wave PAW code.", "dft": "Plane-wave PAW DFT in VASP 6.6.1, with a cutoff of 500 eV, the Γ point alone, Gaussian smearing of 0.01 eV and a dipole correction. Each gas is one molecule in a box, at the same cutoff. The PAW datasets are VASP's Al, F_GW_new, H_GW, O_GW_new and Ti_sv_GW, whose projectors are applied in real space on slabs. Structures were converged on r²SCAN+rVV10's own forces, to 0.03 eV/Å unless a doubt says otherwise, by our optimiser, in which a learned potential only chooses the next point. Each energy is then a single point from a fresh start, with its total moment held at a whole number. Where a closed shell on a slab had orbitals that polarise easily, or a narrow gap, a start with opposed moments was tried too, and a triplet if that won, if the gap was narrow or, in r²SCAN+rVV10, if one atom had filled and empty levels close together. A molecule with a small gap was tried at other total moments. Other methods began from r²SCAN+rVV10's moments, and on a slab kept an open shell's total. The lowest state is given, and that search can miss a lower one. The values in HSE06-D3(BJ), rev-vdW-DF2 and RPBE are such single points on r²SCAN+rVV10's structures, and not those methods' own minima or saddles. RPBE has no dispersion term, so can put a state that dispersion binds, as it does a large adsorbed molecule, far too high. Short launches in RPBE start each run, seed its spins, and print the charges of r²SCAN+rVV10's orbitals, which they then hold still. Their energies and forces, of which VASP can warn, aren't used.", "search": "Paths were searched with the potential PET-MAD (PET-MAD-S 1.6, learned from r²SCAN without spin), with D3(BJ) added. From 28 choices of reacting atoms it relaxed 207 poses with the bonds half made, tried to climb from 32 of them to saddles, and drove the bonds from 20 other starts, and found 42 paths, repeats included. The choices were of these sorts: at an OH bonded to two Al, with that group's own hydrogen; at an OH bonded to two Al, with the proton of a neighbour, an OH bonded to two Al; at an OH bonded to two Al, with that group's own hydrogen, from a start that also touches an OH bonded to two Al. A second learned potential made 166 further searches for saddles and relaxed 200 poses of the adsorbed gas. 8 of the lowest paths were then tried in DFT. The record gives one that runs downhill from the gas if there is one, and otherwise the lowest, preferring those without side reactions. Each saddle has a negative curvature in DFT, and was followed down on both sides. A lower path, or another reaction altogether, may exist. Any barrier between the gas and the path's start wasn't searched for in DFT.", "zero_point_terms": "They are harmonic, from the vibrations of 12 atoms at and around the reacting bonds, with all the others held. Each is for r²SCAN+rVV10's own states, and needn't suit a method whose value is between others. DFT's are from central differences of 0.03 Å, which soften the turning of an X–H, so that a free H₂'s or HF's reads up to about 200i cm⁻¹. "}, "known_errors": ["This sort of step missed our check against measurements. Against 4 measured apparent activation energies, of silanes with silica's OH and of water with Al–CH₃, with zero-point terms added, r²SCAN+rVV10 was off by 0.27 eV on average (31% of their mean size), and too low in 2. On the same structures the error was 0.26 eV (30%) in HSE06-D3(BJ), 0.28 eV (33%) in rev-vdW-DF2, 0.48 eV (56%) in RPBE. Of 5 differences over 0.3 eV between those cases, r²SCAN+rVV10 had the right sign in 3, and was off by 0.45 eV (55%) on average. One reference was measured in supercritical CO₂, and one is our slope through two measured rates. No barrier of a metal precursor, or on a nitride, was checked. As a rough test of energies, one molecule's ligand exchanges in r²SCAN+rVV10 released this share of a whole cycle's measured heat, which includes the film's condensation: 72% for Al₂O₃. These checks, and any counts of repeated searches, are from calculations in our DFT code, another code. On our DFT code's structures for 81 cases, VASP's barriers and energies differed from that code's by a mean 0.016 eV in r²SCAN+rVV10 (1.4% of their mean size), by 0.009 eV or less in HSE06-D3(BJ) and RPBE (under 1%), and by 0.031 eV in rev-vdW-DF2 (3%). In the 38 quickest of 64 cases that were repeated whole, r²SCAN+rVV10's values differed by a median 0.013 eV (1%). But three of those searches ended with another path or site, and had values up to fourfold, or 1.5 eV, apart.", "In 97 random steps of this kind, searched with one potential, a second search with twice the tries found a path more than 0.1 eV lower, or one with no barrier, in 16, where barriers averaged 0.9 eV. Three slower ones hadn't ended, and neither search can find a mechanism that wasn't among its routes.", "In our DFT code, a finer k-mesh moved barriers and reaction energies by under 0.01 eV on average (under 1%), and by 0.17 eV at most.", "Energies are electronic ones, extrapolated to no smearing, with no zero-point, thermal or entropy terms and no spin–orbit coupling. They hold for this slab and coverage, and the slab's size wasn't varied for this case."], "reacting_bonds": {"site_and_mechanism": "at an OH bonded to two Al, with that group's own hydrogen, from a start that also touches an OH bonded to two Al", "bonds_to_form": ["H135–F156", "Ti155–O114"], "bonds_to_break": ["O114–H135"], "pairs_that_the_search_drew_together": ["Ti155–O128"], "bonds_free_to_break_or_stay": ["Ti155–F156"]}, "outcome": "One saddle was found on the path. The path's largest rise is from the path's end to the products apart.", "values": [{"quantity": "barrier", "definition": "The energy of the saddle less that of the adsorbed complex. The path itself starts 0.10 eV above the latter, and no barrier between those two was calculated.", "eV": {"r²SCAN+rVV10": 0.38, "HSE06-D3(BJ)": 0.38, "rev-vdW-DF2": 0.35, "RPBE": 0.39}, "agreement": "The slab's 3 methods with dispersion span 0.03 eV, or 8% of r²SCAN+rVV10's value.", "zero_point_term_to_add_eV": {"r²SCAN+rVV10": -0.1}}, {"quantity": "saddle's energy from the gas", "definition": "The energy of the saddle less that of the reactants apart. It's negative where the saddle lies below the gas's level.", "eV": {"r²SCAN+rVV10": -0.89, "HSE06-D3(BJ)": -0.82, "rev-vdW-DF2": -0.59, "RPBE": 0.7}, "agreement": "The slab's 3 methods with dispersion agree on the sign, and span 0.30 eV, or 34% of r²SCAN+rVV10's value. RPBE, without dispersion, has the opposite sign to r²SCAN+rVV10.", "zero_point_term_to_add_eV": {"r²SCAN+rVV10": -0.06}}, {"quantity": "reverse barrier", "definition": "The energy of the saddle less that of the path's end.", "eV": {"r²SCAN+rVV10": 0.87, "HSE06-D3(BJ)": 1.03, "rev-vdW-DF2": 0.94, "RPBE": 1.06}, "agreement": "The slab's 3 methods with dispersion span 0.16 eV, or 18% of r²SCAN+rVV10's value.", "zero_point_term_to_add_eV": {"r²SCAN+rVV10": -0.05}}, {"quantity": "largest rise", "definition": "Each method's own largest rise from one state to a later one, between the reactants and the products, among the states that it calculated. In r²SCAN+rVV10 it's from the path's end to the products apart.", "eV": {"r²SCAN+rVV10": 0.84, "HSE06-D3(BJ)": 0.77, "rev-vdW-DF2": 0.79, "RPBE": 0.7}, "agreement": "The slab's 3 methods with dispersion span 0.07 eV, or 8% of r²SCAN+rVV10's value.", "zero_point_term_to_add_eV": {"r²SCAN+rVV10": -0.08}}, {"quantity": "adsorption energy", "definition": "The energy of the adsorbed complex less that of the reactants apart. It's negative where the gas binds, before it reacts. Places near the reacting sites were searched, and DFT also began from the lowest pose of a separate search over the whole face.", "eV": {"r²SCAN+rVV10": -1.26, "HSE06-D3(BJ)": -1.2, "rev-vdW-DF2": -0.94, "RPBE": 0.31}, "agreement": "The slab's 3 methods with dispersion agree on the sign, and span 0.32 eV, or 25% of r²SCAN+rVV10's value. RPBE, without dispersion, has the opposite sign to r²SCAN+rVV10.", "zero_point_term_to_add_eV": {"r²SCAN+rVV10": 0.04}}, {"quantity": "reaction energy", "definition": "The energy of the products apart less that of the reactants apart. It's negative where the step releases energy. The surface after was relaxed from this path's end, and may not be in its lowest form.", "eV": {"r²SCAN+rVV10": -0.92, "HSE06-D3(BJ)": -1.08, "rev-vdW-DF2": -0.74, "RPBE": 0.07}, "agreement": "The slab's 3 methods with dispersion agree on the sign, and span 0.34 eV, or 37% of r²SCAN+rVV10's value. RPBE, without dispersion, has the opposite sign to r²SCAN+rVV10.", "zero_point_term_to_add_eV": {"r²SCAN+rVV10": -0.08}}, {"quantity": "reaction energy before anything leaves", "definition": "The energy of the path's end less that of the reactants apart.", "eV": {"r²SCAN+rVV10": -1.76, "HSE06-D3(BJ)": -1.85, "rev-vdW-DF2": -1.53, "RPBE": -0.37}, "agreement": "The slab's 3 methods with dispersion agree on the sign, and span 0.32 eV, or 18% of r²SCAN+rVV10's value. RPBE, without dispersion, has the same sign as r²SCAN+rVV10.", "zero_point_term_to_add_eV": {"r²SCAN+rVV10": 0.0}}, {"quantity": "desorption energy of what leaves", "definition": "The energy of the products apart less that of the path's end. It includes the surface's relaxation afterwards, and no barrier to it was searched for.", "eV": {"r²SCAN+rVV10": 0.84, "HSE06-D3(BJ)": 0.77, "rev-vdW-DF2": 0.79, "RPBE": 0.43}, "agreement": "The slab's 3 methods with dispersion agree on the sign, and span 0.07 eV, or 8% of r²SCAN+rVV10's value. RPBE, without dispersion, has the same sign as r²SCAN+rVV10.", "zero_point_term_to_add_eV": {"r²SCAN+rVV10": -0.08}}], "rate_constants": {"about": "log₁₀ of rates in s⁻¹ over one saddle at one site, by harmonic transition-state theory. Each takes its method's energies, and r²SCAN+rVV10's quantum vibrations of the atoms that the zero-point terms cover, with those under 50 cm⁻¹ raised to that. The spread is that of the methods with dispersion. It isn't the whole error, since tunnelling, other paths, anharmonic motion and the other atoms' entropy are left out. None is given where a barrier is too low for the theory, or from a molecule that the method binds by under 3kT. They haven't been checked against measurements, and aren't rates of growth or etching.", "tables": [{"of": "From the adsorbed complex over the saddle. The molecule can desorb instead, so this doesn't rank gases by how readily they react. Another stretch of the step rises by more than this barrier, so the whole step can be slower.", "rates": [{"celsius": 100, "log10_per_second": {"r²SCAN+rVV10": 8.8, "HSE06-D3(BJ)": 8.8, "rev-vdW-DF2": 9.2, "RPBE": null}, "spread_in_decades": 0.4}, {"celsius": 200, "log10_per_second": {"r²SCAN+rVV10": 9.6, "HSE06-D3(BJ)": 9.6, "rev-vdW-DF2": 9.9, "RPBE": null}, "spread_in_decades": 0.3}, {"celsius": 300, "log10_per_second": {"r²SCAN+rVV10": 10.1, "HSE06-D3(BJ)": 10.1, "rev-vdW-DF2": 10.4, "RPBE": null}, "spread_in_decades": 0.3}, {"celsius": 400, "log10_per_second": {"r²SCAN+rVV10": 10.5, "HSE06-D3(BJ)": 10.5, "rev-vdW-DF2": 10.7, "RPBE": null}, "spread_in_decades": 0.2}]}, {"of": "Backwards from the path's end over the saddle. The molecule can desorb instead, so this doesn't rank gases by how readily they react.", "rates": [{"celsius": 100, "log10_per_second": {"r²SCAN+rVV10": 1.2, "HSE06-D3(BJ)": -0.9, "rev-vdW-DF2": 0.3, "RPBE": -1.4}, "spread_in_decades": 2.1}, {"celsius": 200, "log10_per_second": {"r²SCAN+rVV10": 3.5, "HSE06-D3(BJ)": 1.9, "rev-vdW-DF2": 2.8, "RPBE": 1.5}, "spread_in_decades": 1.6}, {"celsius": 300, "log10_per_second": {"r²SCAN+rVV10": 5.0, "HSE06-D3(BJ)": 3.7, "rev-vdW-DF2": 4.5, "RPBE": 3.4}, "spread_in_decades": 1.3}, {"celsius": 400, "log10_per_second": {"r²SCAN+rVV10": 6.1, "HSE06-D3(BJ)": 5.0, "rev-vdW-DF2": 5.6, "RPBE": 4.7}, "spread_in_decades": 1.1}]}]}, "notes": ["A separate search over sites and conformers found no product of this equation alone that lies more than 0.05 eV below this path's.", "HSE06-D3(BJ)'s exact exchange is on VASP's coarser grid (PRECFOCK = Fast). "], "states": {"about": "All of these are r²SCAN+rVV10's, unless a key names another method. An atom's number is its place in the cell, and a bonded neighbour is any atom within about 1.3 times the sum of the covalent radii, which at a saddle can be a mere contact. Energies count from the surface before the step, with any arriving gas far away. An imaginary wavenumber is from DFT's curvature along a direction that the optimiser's model gave, so its size is roughly a lower limit. Stiff vibrations are the harmonic ones above 1300 cm⁻¹, of the atoms around the reacting bonds alone. A slab's gap and edges are those of the whole thin slab at its k-points, surface states and underside included, so they aren't the material's own. Where a molecule has no bound empty level, its LUMO is a state of its box. The dipole is the whole cell's, and is positive where its positive end is on top. Bader's charges are from VASP's smooth valence density, in basins that critic2 found, and in tests lay up to 0.23 e from those of our DFT code (about 6% of Si's, and 10% of H's). ", "in_order": [{"state": "the surface before the step", "is": "a minimum", "lengths_Å": {"O114–H135": 0.96}, "stiff_vibrations_per_cm": [3583, 3806], "bonded_neighbours_Å": {"O114": "H135 0.96, Al110 1.83, Al100 1.94", "O128": "H151 0.97, Al109 1.82, Al100 1.92", "H135": "O114 0.96"}, "bader_charges_e": {"O114": -1.46, "O128": -1.52, "H135": 0.62}, "gap_eV": {"r²SCAN+rVV10": 4.98, "HSE06-D3(BJ)": 5.65}, "band_edges_from_the_vacuum_eV": {"r²SCAN+rVV10": {"highest_filled": -5.57, "lowest_empty": -0.59}, "HSE06-D3(BJ)": {"highest_filled": -6.33, "lowest_empty": -0.68}}, "dipole_e_Å": 0.84}, {"state": "the arriving gas", "is": "a molecule of TiF₄", "lengths_Å": {"Ti155–F156": 1.75}, "bonded_neighbours_Å": {"Ti155": "F159 1.75, F158 1.75, F156 1.75, F157 1.75", "F156": "Ti155 1.75"}, "bader_charges_e": {"Ti155": 2.4, "F156": -0.6}, "homo_lumo_gap_eV": {"r²SCAN+rVV10": 6.95, "HSE06-D3(BJ)": 8.62}}, {"state": "the adsorbed complex", "is": "a minimum off the path, the lowest that was found with the gas whole, which may lie at another site", "energy_eV": -1.26, "lengths_Å": {"Ti155–F156": 1.82, "Ti155–O114": 2.11, "Ti155–O121": 2.18}, "stiff_vibrations_per_cm": [3385, 3540], "bonded_neighbours_Å": {"O114": "H135 0.99, Al110 1.86, Al100 1.97, Ti155 2.11", "O121": "H141 0.98, Al107 1.87, Al100 1.95, Ti155 2.18", "Ti155": "F159 1.82, F156 1.82, F158 1.84, F157 1.89, O114 2.11, O121 2.18", "F156": "Ti155 1.82"}, "bader_charges_e": {"O114": -1.47, "O121": -1.47, "Ti155": 2.45, "F156": -0.66, "sum over the atoms from the gas": -0.25}, "gap_eV": {"r²SCAN+rVV10": 4.14, "HSE06-D3(BJ)": 5.47}, "dipole_e_Å": -0.37, "other_bonds_since_the_reactants": "O121–Ti155 formed"}, {"state": "the path's start", "is": "a minimum", "energy_eV": -1.16, "lengths_Å": {"H135–F156": 2.43, "Ti155–O114": 2.58, "O114–H135": 0.96, "Ti155–O128": 2.12, "Ti155–F156": 1.8}, "other_bonds_since_the_reactants": "O121–Ti155 formed"}, {"state": "the saddle", "is": "a saddle", "energy_eV": -0.89, "lengths_Å": {"H135–F156": 1.17, "Ti155–O114": 2.1, "O114–H135": 1.16, "Ti155–O128": 2.26, "Ti155–F156": 2.21}, "angles_deg": {"O114–H135–F156": 150, "Ti155–F156–H135": 71, "H135–O114–Ti155": 76, "F156–Ti155–O114": 63}, "imaginary_wavenumber_per_cm": 205, "stiff_vibrations_per_cm": [1654, 3449], "bonded_neighbours_Å": {"O114": "H135 1.16, Al110 1.83, Al100 1.94, Ti155 2.10", "O128": "H151 0.98, Al109 1.85, Al100 1.96, Ti155 2.26", "H135": "O114 1.16, F156 1.17, Ti155 2.14", "Ti155": "F157 1.78, F158 1.79, F159 1.83, F156 2.21, O114 2.10, O121 2.16, O128 2.26, H135 2.14", "F156": "H135 1.17, Ti155 2.21"}, "bader_charges_e": {"O114": -1.48, "O128": -1.49, "H135": 0.69, "Ti155": 2.43, "F156": -0.76}, "gap_eV": {"r²SCAN+rVV10": 3.69, "HSE06-D3(BJ)": 5.03}, "dipole_e_Å": -0.32, "other_bonds_since_the_reactants": "O121–Ti155 formed"}, {"state": "the path's end", "is": "a minimum", "energy_eV": -1.76, "lengths_Å": {"H135–F156": 1.0, "Ti155–O114": 1.88, "O114–H135": 3.16, "Ti155–O128": 2.23, "Ti155–F156": 4.29}, "stiff_vibrations_per_cm": [2562, 3457], "bonded_neighbours_Å": {"O114": "Al110 1.80, Al100 1.92, Ti155 1.88", "O128": "H151 0.98, Al109 1.84, Al100 2.00, Ti155 2.23", "H135": "F156 1.00", "Ti155": "F157 1.77, F158 1.80, F159 1.83, O114 1.88, O121 2.17, O128 2.23", "F156": "H135 1.00"}, "bader_charges_e": {"O114": -1.42, "O128": -1.51, "H135": 0.74, "Ti155": 2.42, "F156": -0.81}, "gap_eV": {"r²SCAN+rVV10": 4.1, "HSE06-D3(BJ)": 5.49}, "dipole_e_Å": -0.37, "other_bonds_since_the_reactants": "O121–Ti155 formed"}, {"state": "the surface after the step", "is": "a minimum", "lengths_Å": {"Ti155–O114": 1.87, "Ti155–O128": 2.22}, "stiff_vibrations_per_cm": [3449], "bonded_neighbours_Å": {"O114": "Al110 1.81, Al100 1.91, Ti155 1.87", "O128": "H151 0.98, Al109 1.84, Al100 2.01, Ti155 2.22", "Ti155": "F157 1.78, F158 1.80, F159 1.83, O114 1.87, O121 2.17, O128 2.22"}, "bader_charges_e": {"O114": -1.41, "O128": -1.5, "Ti155": 2.42}, "gap_eV": {"r²SCAN+rVV10": 4.0, "HSE06-D3(BJ)": 5.34}, "band_edges_from_the_vacuum_eV": {"r²SCAN+rVV10": {"highest_filled": -6.78, "lowest_empty": -2.78}, "HSE06-D3(BJ)": {"highest_filled": -7.58, "lowest_empty": -2.23}}, "dipole_e_Å": -0.08, "other_bonds_since_the_reactants": "O121–Ti155 formed"}, {"state": "the leaving gas", "is": "a molecule of HF", "lengths_Å": {"H135–F156": 0.92}, "stiff_vibrations_per_cm": [4047], "bonded_neighbours_Å": {"H135": "F156 0.92", "F156": "H135 0.92"}, "bader_charges_e": {"H135": 0.75, "F156": -0.75}, "homo_lumo_gap_eV": {"r²SCAN+rVV10": 9.72, "HSE06-D3(BJ)": 10.73}}]}, "structures": {"about": "Positions in Å of the reacting groups and the atoms that hold them, with the vacuum along +z. The slab is periodic in its plane, so two bonded atoms may be printed a cell apart. The minima and saddles are r²SCAN+rVV10's.", "the path's start": "Al100 1.80 5.22 11.24; Al109 3.60 3.10 11.66; Al110 2.70 7.79 11.73; O114 1.66 6.58 12.61; O121 0.73 4.26 12.53; O128 3.16 4.66 12.55; H135 0.87 6.99 12.99; H151 3.91 5.28 12.66; Ti155 1.94 4.64 14.29; F156 0.63 5.64 15.00; F157 0.85 3.15 14.73; F158 3.12 5.88 14.90; F159 3.23 3.42 14.84", "the saddle": "Al100 1.81 5.24 11.26; Al109 3.58 3.14 11.69; Al110 2.70 7.79 11.72; O114 1.61 6.61 12.61; O121 0.73 4.31 12.61; O128 3.17 4.71 12.57; H135 1.12 7.19 13.48; H151 3.92 5.34 12.60; Ti155 1.75 5.30 14.24; F156 0.83 7.27 14.61; F157 0.30 4.93 15.20; F158 3.17 6.12 14.97; F159 2.37 3.65 14.76", "the path's end": "Al100 1.80 5.24 11.26; Al109 3.59 3.13 11.69; Al110 2.67 7.76 11.73; O114 1.60 6.60 12.60; O121 0.71 4.33 12.64; O128 3.20 4.69 12.59; H135 1.77 9.44 13.96; H151 3.97 5.30 12.58; Ti155 1.79 5.50 14.11; F156 1.24 9.71 14.76; F157 0.40 6.04 15.06; F158 3.19 6.34 14.88; F159 2.01 3.83 14.83"}, "run_times": ["search for the step's paths with the learned potential PET-MAD and D3(BJ) (159 atoms): 6,290 s on 16 vCPUs (AMD EPYC).", "first guesses at the step's saddles with the learned potential PET-MAD and D3(BJ) (159 atoms): 639 s on 16 vCPUs (AMD EPYC).", "searches for saddles and their ends with a learned potential, and not DFT, 3 runs (159 atoms): 37 to 380 s each on one shared H100.", "turning groups about their bonds, with no energies: 5 s on 4 vCPUs (AMD EPYC).", "relaxations with a learned potential, and not DFT, 2 runs (157 to 159 atoms): 19 to 30 s each on one shared H100.", "checks of the proposed structures with the learned potential PET-MAD and D3(BJ), 2 runs (159 atoms): 50 to 551 s each on 8 vCPUs (AMD EPYC, Intel Xeon).", "r²SCAN+rVV10 relaxation in VASP, with the learned potential PET-MAD choosing the steps (154 atoms): 700 s on 16 vCPUs (AMD EPYC).", "r²SCAN+rVV10 single point in VASP, after a rough start in RPBE, 14 runs (154 to 159 atoms): 320 to 1,443 s each on 32 vCPUs (AMD EPYC, Intel Xeon).", "r²SCAN+rVV10 relaxation of a molecule in VASP, with the learned potential PET-MAD choosing the steps, 2 runs (2 to 5 atoms): 56 to 355 s each on 8 vCPUs (AMD EPYC, Intel Xeon).", "r²SCAN+rVV10 single point of a molecule in VASP, after a rough start in RPBE, 2 runs (2 to 5 atoms): 96 to 110 s each on 8 vCPUs (AMD EPYC, Intel Xeon).", "r²SCAN+rVV10 search for saddles and their ends in VASP, with the learned potential PET-MAD choosing the steps (159 atoms): 11,656 s on 32 vCPUs (AMD EPYC).", "r²SCAN+rVV10 relaxation in VASP, with the learned potential PET-MAD choosing the steps, 10 runs (157 to 159 atoms): 426 to 1,067 s each on 32 vCPUs (AMD EPYC, Intel Xeon).", "search for the lowest product with the learned potential PET-MAD and D3(BJ) (159 atoms): 685 s on 16 vCPUs (AMD EPYC).", "rev-vdW-DF2 single point of a molecule in VASP, after a rough start in RPBE, 2 runs (2 to 5 atoms): 33 to 46 s each on 8 vCPUs (AMD EPYC).", "RPBE single point of a molecule in VASP, after a rough start in RPBE, 2 runs (2 to 5 atoms): 18 to 26 s each on 8 vCPUs (AMD EPYC).", "HSE06-D3(BJ) single point of a molecule in VASP, after a rough start in RPBE, 2 runs (2 to 5 atoms): 25 to 43 s each on 8 vCPUs (AMD EPYC).", "rev-vdW-DF2 single point in VASP, after a rough start in RPBE, 5 runs (154 to 159 atoms): 241 to 1,054 s each on 16 vCPUs (AMD EPYC).", "RPBE single point in VASP, after a rough start in RPBE, 5 runs (154 to 159 atoms): 172 to 660 s each on 16 vCPUs (AMD EPYC, Intel Xeon).", "HSE06-D3(BJ) single point in VASP, after a rough start in RPBE, 5 runs (154 to 159 atoms): 475 to 955 s each on 32 vCPUs (AMD EPYC, Intel Xeon).", "r²SCAN+rVV10 force constants by finite differences in VASP, 5 runs (154 to 159 atoms): 3,226 to 12,803 s each on 32 vCPUs (AMD EPYC).", "r²SCAN+rVV10 force constants by finite differences in VASP, 2 runs (2 to 5 atoms): 309 to 1,233 s each on 8 vCPUs (AMD EPYC, Intel Xeon)."]}